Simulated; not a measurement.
{"formula": "Ge0.933Mg0.067Te", "space_group": "R3m", "property": "random alloy", "of": {"alloy": "Ge1-xMgxTe", "x": 0.067}, "method": {"name": "r²SCAN+rVV10 on a special quasirandom cell of 90 atoms, at 0 K and without the entropy of mixing; the gap is HSE06's without spin–orbit coupling, self-consistent on one k-point, plus what a dense mesh adds in the end members, and with degenerate band edges averaged", "program": "Our DFT code, and icet 4.0 for the arrangement", "known_error": "In our tests on 27 semiconductors to which it gave under 1 eV, HSE06 missed the measured gap by 0.2 eV on average."}, "notes": ["A point with no name holds a band edge of an end member, and in the alloy may lie on a valley's slope.", "In our tests two codes' mixing energies differed by up to 1.3 meV per atom, which here would be 0.04 eV in the interaction parameter.", "The cell holds only 3 Mg atoms, so it is a rough stand-in for a random alloy, above all for the bowing.", "The distances are means over each shared site's 6 nearest atoms.", "The formation energy is relative to diamond Ge, hcp Mg and trigonal Te.", "Coordinates of k are in the reciprocal axes of the conventional cell."], "structure": {"cell": {"a": 4.176, "c": 10.755}, "sites": [[{"Ge": 0.933, "Mg": 0.067}, "3a", 0, 0, 0], ["Te", "3a", 0, 0, 0.4701]], "relaxed_in": "r²SCAN+rVV10", "starting_structure": "one between the relaxed GeTe and MgTe, both begun in the structure of GeTe, which is a calculated one from the Materials Project"}, "values": {"band_gap_eV": 0.93, "band_gap_with_spin_orbit_eV": 0.86, "gap_type": "indirect", "valence_top_at": "near k = (0.17, 0, 0.76)", "conduction_bottom_at": "zone-boundary point k = (0.5, 0, 0.5)", "least_direct_gap_eV": 1.1, "gaps_to_the_conduction_edge_at_other_points_eV": {"near k = (0.37, 0, 0.44)": 1.14, "zone-boundary point k = (0, 0, 1.5)": 1.2}, "bowing_at_this_x_eV": 0.32, "bowing_with_spin_orbit_eV": 0.26, "end_members_gaps_in_this_structure_eV": {"GeTe": 0.72, "MgTe": 1.08}, "mixing_energy_meV_per_atom": 8.0, "interaction_parameter_eV_per_shared_site": 0.258, "formation_energy_eV_per_atom": -0.1, "density_g_per_cm3": 6.04, "volume_Å3_per_atom": 27.08, "volume_above_vegards_law_percent": 0.0, "mean_nearest_neighbour_distances_Å": {"Ge–Te": 3.02, "Mg–Te": 2.99}}, "ground_state": {"method": "r²SCAN+rVV10", "program": "our DFT code", "energy_above_hull_meV_per_atom": 33}, "repeats": [{"of": "a random alloy's supercell", "report": ["VASP and our DFT code each calculated the alloy's cell and its end members' again in r²SCAN+rVV10, with the atoms held. The cell had fewer k-points than for its values, whose error the two codes share.", "VASP's mixing energy is 0.4 meV per atom lower, and its forces on the cell differ by up to 0.02 eV/Å.", "On those k-points the cell's gap is 0.73 eV in VASP, and 0.74 in our DFT code. HSE06 wasn't repeated."], "run_times": {"this_calculation": ["Our DFT code, r²SCAN+rVV10 single point with band energies (90 atoms, 1 k-point, bands at 2 k-points): 44 s on 16 vCPUs (Intel Xeon).", "Our DFT code, r²SCAN+rVV10 single point with band energies (2 atoms, 9×9×9 k-mesh, bands at 2 k-points): 6 s on 4 vCPUs (Intel Xeon).", "Our DFT code, r²SCAN+rVV10 single point with band energies (2 atoms, 9×9×9 k-mesh, bands at 2 k-points): 7 s on 4 vCPUs (AMD EPYC)."]}}], "notes_on_the_results": {"notes": ["The gap with spin–orbit coupling is HSE06's, less the 0.07 eV that the coupling takes from r²SCAN+rVV10's gap in this cell.", "The bowing is of the gap from near k = (0.17, 0, 0.76) to zone-boundary point k = (0.5, 0, 0.5), which is 0.72 eV in GeTe and 4.15 in MgTe.", "Among measured and predicted phases the hull is of GeTe (R-3m) and MgTe (P6_3mc), and lies 25 meV per atom below the end members in this structure, from which the mixing energy is taken.", "The structure is the supercell's average, in GeTe's symmetry, and the atoms lie up to 0.15 Å from its sites. A learned potential took the relaxation's first steps, and DFT finished it."]}, "run_times": {"this_property": ["Our DFT code, r²SCAN+rVV10 single point, 2 runs (2 atoms): 4 s (196 k-points, spin-polarised) and 5 s (6×6×6 k-mesh) on 4 vCPUs (Intel Xeon).", "Our DFT code, r²SCAN+rVV10 relaxation, 2 runs (2 atoms): 7 s (7×7×7 k-mesh, 8 steps) and 7 s (9×9×9 k-mesh, 6 steps) on 4 vCPUs (Intel Xeon 6975P-C).", "Our DFT code, r²SCAN+rVV10 single point with band energies, 3 runs (2 atoms, 432 k-points): from 7 s (bands at 11 k-points) to 11 s (bands at 249 k-points) on 4 vCPUs, summing to 26 s.", "Our DFT code, r²SCAN+rVV10+SOC single point with band energies (2 atoms, 6×6×6 k-mesh, bands at 10 k-points): 8 s on 4 vCPUs (Intel Xeon Platinum 8259CL).", "The learned potential PET-MAD, first guess at the structure, which DFT may not use (2 atoms): 12 s on 4 vCPUs (AMD EPYC).", "Our DFT code, r²SCAN+rVV10 single point, 4 runs (2 atoms): from 5 s (6×6×6 k-mesh, spin-polarised) to 7 s (360 k-points) on 4 vCPUs (Intel Xeon), summing to 23 s.", "Our DFT code, r²SCAN+rVV10 relaxation, 5 runs (2 atoms): from 4 s (7×7×7 k-mesh, 2 steps) to 7 s (9×9×9 k-mesh, 4 steps) on 4 vCPUs (Intel Xeon), summing to 26 s.", "Our DFT code, r²SCAN+rVV10 relaxation (90 atoms, 2×2×2 k-mesh, 5 steps): 1.7 min on 16 vCPUs (AMD EPYC).", "Our DFT code, r²SCAN+rVV10 single point with band energies, 4 runs (2 atoms): from 3 s (6×6×6 k-mesh, bands at 20 k-points) to 5 s (6×6×6 k-mesh, bands at 112 k-points) on 4 vCPUs (Intel Xeon), summing to 15 s.", "Our DFT code, r²SCAN+rVV10 single point with band energies (90 atoms, 1 k-point, bands at 10 k-points): 83 s on 16 vCPUs (Intel Xeon).", "The learned potential PET-MAD, relaxations of the shaken end members, with the choice of their supercell (90 atoms): 35 s on 4 vCPUs (Intel Xeon).", "Our DFT code, HSE06 single point with band energies, 4 runs (2 atoms, bands at 8 k-points): from 5 s (45 k-points) to 18 s (7×7×7 k-mesh) on 16 vCPUs, summing to 36 s.", "icet and the learned potential PET-MAD, search for a special quasirandom structure, and its relaxation to start DFT from (90 atoms): 33 s on 4 vCPUs (Intel Xeon).", "Our DFT code, r²SCAN+rVV10+SOC single point with band energies, 2 runs (2 atoms, 45 k-points, bands at 8 k-points): 5 to 6 s each on 4 vCPUs (Intel Xeon).", "Our DFT code, r²SCAN+rVV10+SOC single point with band energies (90 atoms, 1 k-point, bands at 2 k-points): 3.5 min on 16 vCPUs (Intel Xeon).", "Our DFT code, HSE06 single point with unfolded bands (90 atoms, 1 k-point, bands at 4 k-points): 38 min on 32 vCPUs (Intel Xeon).", "Together these used 22 vCPU-hours.", "Of these, the runs added for a random alloy's supercell (methods run: r²SCAN+rVV10, a learned potential, HSE06, r²SCAN+rVV10+SOC) used 22 vCPU-hours.", "A calculation may also rest on runs that weren't added for it.", "Its runs, timed or not, include those on its pure end members."]}}